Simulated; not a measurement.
{"material": "amorphous Si₂N₂O", "defect": "Ag in place of Si", "method": "These results are calculated by density functional theory, in the hybrid HSE06 unless a key names another functional. The film is modelled by 6 periodic cells, with no surface, which were chosen from 32 for a low energy, a wide gap and few dangling bonds. First the learned potential PET-MAD-S 1.6 quenched 1 from the melt at about 60 K/ps, with springs to keep hot anions from pairing; learned NEP potentials quenched 5 from the melt at about 4 K/ps and a chosen density, with springs against gas molecules, and the learned PET-MAD-S 1.6 annealed those. r²SCAN then aged each by keeping whichever of over 100 local disturbances lowered it, and r²SCAN+rVV10 relaxed it to zero stress. Plain r²SCAN then relaxed its atoms once more. Each site is a random Si atom of a cell. The film only relaxes about the defect, and isn't melted or annealed with it, so an impurity that was there during growth may be bonded otherwise. Our plane-wave PAW DFT code relaxed each charge at fixed volume and spin, first in r²SCAN (500 eV) from distorted starts and from the neighbouring charges' structures, and then in HSE06 (450 eV) from the best of those, at the k-point (¼, ¼, ¼), with Γ too for the band edges. Spin–orbit coupling and zero-point motion are left out. Charged cells have Kumagai and Oba's correction, and vertical levels that of Gake et al., both in our own code, with the film's dielectric constants from perturbation theory in r²SCAN, at Γ in one to three of its cells. A carrier that is trapped away from the defect gets a point charge of its own, even in a neutral cell. Where such a neutral has one pair and no spin, the defect's point charge is shifted by the dipole of the ions' moves. With a distant carrier the correction is rough, and can be off by more than the error stated below.", "known_error": "In our tests, mostly on vacancies, H and main-group guests in oxides and nitrides, a site's thermodynamic level in HSE06 moved by 0.05 eV in VASP at the same structures (root mean square), by 0.2 in a cell four times as large, and by 0.2 with 60% more starts, which moved a mean of six sites by 0.1. Most hardly moved, and a few by 1 eV or more. Those starts moved HSE06's vertical levels by 0.4 eV, and formation energies in both HSE06 and r²SCAN by 0.2, apart from two sites in Si₃N₄. Where we compared them, HSE06's gaps of such cells lay from about 1.5 eV under measured ones (SiO₂ and AlN) to about 1 over (Nb₂O₅), so whether a level near an edge is in a real film's gap isn't settled.", "check_against_measurements": "We found no measured level of an identified defect in an amorphous nitride. In HSE06, eleven vertical levels in amorphous oxides were 0.9 eV from measured absorption, photoemission and detrapping energies (root mean square), which misses our bar of 0.6, though an absorption also has the attraction that these leave out. The error in a change was 1.2 eV, against 2.1 for predicting none. HSE06's thermodynamic levels in two silicate glasses failed against redox potentials in melts: under 80% of pairs were in order, and changes were worse than predicting none. A melt compensates each charge and these cells don't, and the errors follow the defect's charge, by about 1 eV for each unit.", "definitions": "A level is the Fermi level at which two relaxed charges are equal in energy, whatever barrier lies between them. A vertical level keeps the atoms of its first charge, and has no attraction between electron and hole. Each method's edges are its own highest filled and lowest empty levels of the same cell with nothing added. They can be tail states, and they and the film's own traps can lie on the miscoordinated atoms that a fast quench leaves. U is the level at which a charge gains an electron less that at which it loses one. It is given only at sites where every carrier is on or beside the defect, and the spin on the Ag changes in both steps with no bond between anions made or broken, so its mean needn't be the difference of the mean levels. A carrier counts as spread if under about half of it lies in a sphere of 15 atoms' volume. So small a cell can't hold a shallow, hydrogen-like state. A state with no unpaired electron is spin-restricted. Some vertical levels' final states were also tried with two unpaired electrons, of parallel or opposed spins, and the lowest that is on or beside the defect counts. Each method has its own state of each charge, which is the lowest that it found before any correction, except that one with a spread carrier has to be 0.7 eV lower to count, and one with a carrier trapped elsewhere 0.5 eV. Charges that weren't tried can be lower, as the film itself can trap further carriers. A bond is any contact within 0.45 Å of the covalent radii's sum that no third atom bridges at over 80°. But two cations, or two anions, that have two N or O neighbours in common count as bonded only if they share a filled orbital near the gap. Formation energies have the Fermi level at the method's own valence edge, and exchange atoms with fcc Ag and Si. They leave out what the glass itself gained, where undoing the defect shows a gain. If the Ag held all the change, its formal valence would be the charge plus 4. An atom's spin or share is that in its Voronoi cell. Where a state lists contacts between the film's cations, two that have an N or O neighbour in common appear only if they share a filled orbital near the gap. A real bond can be missing from that list.", "charges_tried": ["0", "−1", "−2"], "charges_left_out_as_too_large_for_the_cell": ["−3"], "site": "5 of 6", "place_angstrom": [6.19, 9.74, 9.46], "bonds_of_the_Si_that_was_there_in_r2scan": "O at 1.63, N at 1.70, N at 1.72, N at 1.75 Å", "the_host_cells_atoms_by_number_of_bonds_in_r2scan": {"N": {"2": 1, "3": 41, "4": 2}, "O": {"2": 22}, "Si": {"4": 43, "5": 1}}, "structure_before_relaxing_made_from_the_r2scan_host": {"lattice_angstrom": [[11.337, 0.254, -0.166], [0.25, 10.984, -0.148], [-0.163, -0.148, 10.613]], "positions_angstrom": {"N1": [8.77, 9.13, 2.86], "N2": [8.17, 6.69, 4.06], "N3": [2.21, 6.44, 2.21], "N4": [10.74, 3.15, 1.56], "N5": [10.92, 9.67, 0.27], "N6": [0.51, 2.91, 10.1], "N7": [9.17, 7.46, 9.51], "N8": [11.46, 5.09, 3.51], "N9": [9.17, 4.62, 10.14], "N10": [5.64, 9.97, 2.73], "N11": [2.77, 4.83, 10.33], "N12": [8.68, 7.69, 6.68], "N13": [3.48, 1.18, 2.65], "N14": [6.34, 8.63, 5.38], "N15": [10.79, 10.63, 2.88], "N16": [7.32, 0.22, 6.13], "N17": [9.13, 4.55, 5.44], "N18": [8.39, 0.29, 0.86], "N19": [7.36, 4.24, 8.06], "N20": [2.13, 9.41, 2.17], "N21": [6.39, 2.25, 1.66], "N22": [6.63, 4.73, 0.22], "N23": [3.69, 10.61, 0.24], "N24": [2.83, 3.4, 8.26], "N25": [6.66, 5.74, 5.85], "N26": [4.66, 9.15, 8.93], "N27": [-0.02, 8.02, 7.86], "N28": [7.24, 9.33, 8.19], "N29": [7.6, 2.59, 5.81], "N30": [10.2, 1.32, 5.37], "N31": [10.31, 1.21, 9.96], "N32": [4.44, 4.2, 2.03], "N33": [9.78, 2.94, 7.61], "N34": [3.45, 2.3, 0.21], "N35": [5.73, 0.41, 10.11], "N36": [-0.3, 5.66, 1.09], "N37": [4.19, 8.08, 0.94], "N38": [4.15, 10.43, 4.59], "N39": [1.0, 0.55, 1.45], "N40": [5.65, 1.64, 4.31], "N41": [7.08, 4.03, 3.27], "N42": [8.21, 1.09, 3.54], "N43": [3.41, 0.74, 8.56], "N44": [2.04, 3.66, 2.07], "O45": [8.64, 6.83, 1.38], "O46": [0.62, 1.98, 3.82], "O47": [2.84, 9.79, 6.75], "O48": [6.75, 6.8, 8.35], "O49": [4.02, 7.91, 3.65], "O50": [6.67, 9.06, 0.22], "O51": [5.06, 2.29, 6.97], "O52": [0.52, 1.46, 7.72], "O53": [2.27, 8.54, 9.3], "O54": [2.73, 1.44, 6.12], "O55": [5.36, 10.58, 6.89], "O56": [0.43, 7.13, 10.02], "O57": [11.25, 7.84, 2.88], "O58": [0.29, 3.57, 5.98], "O59": [11.05, 6.5, 5.73], "O60": [10.46, 8.98, 5.14], "O61": [1.41, 10.69, 4.75], "O62": [4.72, 5.31, 7.98], "O63": [9.66, 9.9, 8.8], "O64": [2.25, 6.2, 8.05], "O65": [7.69, 2.3, 9.94], "O66": [6.42, 7.59, 2.35], "Si67": [3.5, 2.73, 1.89], "Si68": [10.39, 7.86, 6.36], "Si69": [8.01, 7.57, 2.63], "Si70": [0.58, 3.35, 2.93], "Si71": [7.11, 1.43, 0.35], "Si72": [10.76, 5.04, 5.11], "Si73": [2.3, 3.22, 9.9], "Si74": [8.93, 10.81, 2.35], "Si75": [6.29, 5.47, 7.53], "Si76": [9.74, 10.73, 10.17], "Si77": [7.59, 3.95, 9.79], "Si78": [2.58, -0.01, 1.77], "Si79": [4.69, 0.44, 3.59], "Si80": [3.08, 7.94, 2.29], "Si81": [6.16, 4.05, 1.64], "Si82": [10.33, 8.99, 3.55], "Si83": [6.17, 1.63, 5.98], "Si84": [8.44, 3.68, 6.85], "Si85": [0.15, 1.75, 0.7], "Si86": [1.32, 7.36, 8.69], "Si87": [10.75, 4.36, 0.34], "Si88": [8.49, 1.17, 5.27], "Si89": [0.49, 6.15, 2.53], "Si90": [9.52, 6.41, 0.11], "Si91": [6.78, 9.85, 6.6], "Si92": [10.94, 2.48, 6.42], "Si93": [2.82, 10.85, 5.51], "Si94": [10.83, 2.22, 8.73], "Si95": [7.42, 7.27, 5.51], "Si96": [6.92, 2.29, 3.3], "Si97": [4.01, 0.77, 10.15], "Si98": [7.69, 5.04, 4.53], "Si99": [-0.05, 0.58, 4.32], "Si100": [3.54, 8.89, 10.19], "Si101": [3.5, 2.04, 7.45], "Si102": [8.02, 7.8, 8.29], "Si103": [5.09, 9.05, 4.19], "Si104": [0.59, 9.96, 1.65], "Si105": [10.56, 8.5, 9.36], "Si106": [3.0, 5.06, 1.48], "Si107": [4.04, 10.19, 7.76], "Si108": [3.27, 5.05, 8.63], "Si109": [5.71, 8.76, 1.49], "Ag110": [6.19, 9.74, 9.46]}}, "gap_in_hse06_ev": 4.71, "gap_in_r2scan_ev": 3.81, "levels": [{"charges": "0/−1", "above_valence_edge_in_hse06_ev": null, "below_conduction_edge_in_hse06_ev": null, "notes_on_hse06": ["Here there is no value, as our model of point charges can't reliably place the carriers of charge 0."]}, {"charges": "−1/−2", "above_valence_edge_in_hse06_ev": 3.17, "below_conduction_edge_in_hse06_ev": 1.54, "above_valence_edge_in_r2scan_ev": 2.46}], "vertical_levels": [{"from_charge": "−1", "to_charge": "0", "above_valence_edge_in_hse06_ev": 0.54, "below_conduction_edge_in_hse06_ev": 4.17}, {"from_charge": "−2", "to_charge": "−1", "above_valence_edge_in_hse06_ev": 1.26, "below_conduction_edge_in_hse06_ev": 3.45}], "states_in_hse06": [{"charge": "0", "unpaired_electrons": 1, "carriers": "some trapped elsewhere in the film", "lowest_of_the_charges_tried_at_fermi_levels": "unknown, as one charge has no reliable energy", "bonds_of_the_added_Ag": "N at 2.28, O at 2.48, N at 2.48, O at 2.55 Å", "new_bonds_between_anions": ["N26–N28 at 1.34 Å"], "atoms_with_most_spin": [{"atom": "N28", "spin": 0.49, "from_the_added_atom_angstrom": 2.8, "bonds": "N at 1.34, Si at 1.80, Si at 1.93 Å"}, {"atom": "N26", "spin": 0.35, "from_the_added_atom_angstrom": 3.5, "bonds": "N at 1.34, Si at 1.72, Si at 1.98 Å"}], "trapped_pairs": [{"what": "two holes, in a new bond", "mainly_on": [{"atom": "N26", "from_the_added_atom_angstrom": 3.5, "bonds": "N at 1.34, Si at 1.72, Si at 1.98 Å"}, {"atom": "N28", "from_the_added_atom_angstrom": 2.8, "bonds": "N at 1.34, Si at 1.80, Si at 1.93 Å"}]}], "unpaired_electrons_tried_in_either_method": [1, 3], "starts": {"HSE06": 3, "r²SCAN": 21}, "largest_force_ev_per_angstrom": 0.031, "relaxed_positions_of_atoms_that_moved_over_0.15_angstrom": {"N2": [8.14, 6.73, 4.22], "N7": [9.36, 7.42, 9.6], "N12": [8.64, 7.93, 6.85], "N13": [3.5, 1.1, 2.44], "N16": [8.05, -0.26, 6.24], "N17": [8.99, 4.46, 5.53], "N20": [2.16, 9.4, 1.98], "N22": [6.65, 4.78, 0.38], "N23": [3.92, 10.57, -0.05], "N24": [2.69, 3.49, 8.23], "N25": [6.66, 5.86, 6.06], "N26": [5.28, 9.31, 8.34], "N27": [0.09, 8.11, 8.02], "N28": [6.58, 9.25, 8.0], "N29": [7.45, 2.33, 6.04], "N31": [10.22, 1.03, 9.9], "N34": [3.29, 2.26, 0.11], "N35": [5.81, 0.9, 9.99], "N39": [1.05, 0.51, 1.26], "N41": [6.97, 4.07, 3.46], "N43": [3.62, 0.91, 8.4], "O45": [8.78, 6.84, 1.55], "O47": [3.09, 9.92, 6.69], "O48": [6.95, 6.86, 8.62], "O50": [6.17, 9.04, 0.0], "O51": [4.79, 2.72, 6.73], "O53": [3.05, 8.37, 9.02], "O55": [5.67, 11.14, 6.47], "O56": [0.93, 7.35, 10.14], "O59": [10.85, 6.48, 5.9], "O60": [10.62, 8.93, 5.19], "O62": [4.76, 5.43, 8.22], "O63": [8.86, 9.74, 8.98], "O65": [7.92, 2.41, 10.22], "Si68": [10.39, 7.94, 6.5], "Si75": [6.35, 5.6, 7.78], "Si76": [9.51, 10.6, 10.2], "Si77": [7.6, 4.01, 9.95], "Si78": [2.67, -0.1, 1.43], "Si83": [5.82, 1.78, 5.94], "Si84": [8.31, 3.59, 6.95], "Si86": [1.69, 7.54, 8.69], "Si88": [8.5, 1.04, 5.36], "Si91": [6.93, 9.91, 6.37], "Si95": [7.42, 7.37, 5.67], "Si97": [4.16, 0.9, 10.03], "Si98": [7.6, 5.12, 4.68], "Si100": [4.34, 8.86, 10.02], "Si101": [3.35, 2.22, 7.35], "Si102": [8.06, 8.13, 8.54], "Si105": [10.84, 8.29, 9.54], "Si107": [4.37, 10.5, 7.49], "Ag110": [7.65, 11.85, 8.2]}}, {"charge": "−1", "unpaired_electrons": 0, "carriers": "on or beside the defect", "lowest_of_the_charges_tried_at_fermi_levels": "unknown, as one charge has no reliable energy", "formation_energy_in_r2scan_ev": 9.53, "correction_included_in_hse06_ev": 0.09, "bonds_of_the_added_Ag": "N at 2.29, N at 2.52, O at 2.55, Si at 2.71 Å", "new_bonds_between_anions": ["N26–N28 at 1.49 Å"], "unpaired_electrons_tried_in_either_method": [0, 2], "starts": {"HSE06": 1, "r²SCAN": 21}, "largest_force_ev_per_angstrom": 0.026, "relaxed_positions_of_atoms_that_moved_over_0.15_angstrom": {"N12": [8.61, 7.82, 6.8], "N13": [3.54, 1.1, 2.45], "N16": [8.05, -0.35, 6.17], "N17": [9.0, 4.42, 5.5], "N20": [2.2, 9.41, 2.0], "N23": [3.94, 10.56, -0.04], "N24": [2.7, 3.46, 8.22], "N26": [5.24, 9.17, 8.32], "N28": [6.7, 9.21, 8.05], "N29": [7.48, 2.26, 6.04], "N34": [3.33, 2.25, 0.11], "N35": [5.84, 0.91, 9.97], "N39": [1.1, 0.55, 1.31], "N41": [7.0, 4.02, 3.43], "N43": [3.62, 0.86, 8.39], "O45": [8.78, 6.83, 1.5], "O47": [3.09, 9.91, 6.7], "O48": [6.82, 6.69, 8.57], "O50": [6.18, 9.04, -0.01], "O51": [4.84, 2.65, 6.74], "O53": [2.94, 8.38, 9.07], "O55": [5.71, 11.07, 6.51], "O56": [0.7, 7.46, 10.08], "O59": [10.85, 6.45, 5.86], "O63": [9.46, 9.88, 8.87], "O65": [7.95, 2.42, 10.2], "Si78": [2.71, -0.1, 1.44], "Si83": [5.85, 1.68, 5.97], "Si84": [8.33, 3.54, 6.92], "Si86": [1.57, 7.56, 8.71], "Si88": [8.52, 0.97, 5.35], "Si91": [6.96, 9.81, 6.43], "Si97": [4.19, 0.87, 10.01], "Si100": [4.35, 8.85, 9.96], "Si101": [3.38, 2.17, 7.35], "Si102": [7.89, 7.9, 8.43], "Si107": [4.4, 10.4, 7.53], "Ag110": [7.73, 11.66, 8.25]}}, {"charge": "−2", "unpaired_electrons": 1, "carriers": "on or beside the defect", "lowest_of_the_charges_tried_at_fermi_levels": "unknown, as one charge has no reliable energy", "formation_energy_in_r2scan_ev": 11.99, "correction_included_in_hse06_ev": 0.81, "bonds_of_the_added_Ag": "N at 1.97, N at 2.04, N at 2.23, O at 2.24 Å", "atoms_with_most_spin": [{"atom": "Ag110", "spin": 0.39}, {"atom": "N26", "spin": 0.2, "from_the_added_atom_angstrom": 2.2, "bonds": "Si at 1.65, Si at 1.67, Ag at 2.23 Å"}, {"atom": "N28", "spin": 0.2, "from_the_added_atom_angstrom": 2.0, "bonds": "Si at 1.64, Si at 1.65, Ag at 1.97 Å"}], "unpaired_electrons_tried_in_either_method": [1], "starts": {"HSE06": 1, "r²SCAN": 20}, "largest_force_ev_per_angstrom": 0.012, "relaxed_positions_of_atoms_that_moved_over_0.15_angstrom": {"N12": [8.77, 7.44, 6.66], "N21": [6.48, 2.33, 1.79], "N26": [4.67, 9.01, 8.78], "N28": [7.36, 9.11, 7.82], "N34": [3.25, 2.27, 0.2], "N35": [5.62, 0.83, 10.31], "O48": [6.8, 6.66, 8.46], "O50": [6.98, 8.91, 0.48], "O65": [7.82, 2.36, 10.04], "O66": [6.32, 7.59, 2.55], "Si71": [7.12, 1.55, 0.44], "Si100": [3.67, 8.88, 10.1], "Ag110": [6.55, 10.1, 9.32]}}]}